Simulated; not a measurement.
{"formula": "Ba2La2MgTi3O12", "space_group": "R-3m", "property": "phonon spectrum", "method": {"name": "harmonic phonons by finite displacements in r²SCAN", "program": "Our DFT code for the forces and phonopy 4.13 for the dynamical matrices, with our own scripts for the force constants, their interpolation and the sums", "known_error": "In our tests of r²SCAN, 11 of 136 crystals with a measured structure had an imaginary mode, and in 7 crystals whose lowest mode was at 20i to 73i cm⁻¹, VASP's lay within 9 cm⁻¹ of it. Those tests had phonopy's usual interpolation, and not this one, which hasn't been tested against measurement. It's least sure for the softest sound waves, which it can make too stiff or too soft, above all in layers, chains or molecules."}, "notes": ["The force constants are from frozen waves at 4 distinct wavevectors, on a superlattice that is at least 11 Å across.", "The LO–TO splitting is from Born charges and ε∞ found by perturbation theory in our DFT code with r²SCAN.", "The zone's boundary is listed only where a wave doubles the cell.", "A negative frequency is an imaginary one.", "Wavevectors q are in the reciprocal axes of the conventional cell.", "The remaining notes are on the crystal's structure and ground state.", "The gap in r²SCAN is typically 20 to 30% too narrow, by our tests."], "caution": "Some of these results are doubtful; see the notes after them.", "values": {"has_imaginary_modes": true, "most_imaginary_frequency_cm-1": -171, "most_imaginary_at": "Γ", "highest_frequency_cm-1": 796, "optical_frequencies_at_gamma_cm-1": [-171, -97, -97, 13, 35, 35, 61, 61, 86, 117, 120, 120, 121, 121, 123, 139, 163, 163, 183, 183, 196, 196, 229, 246, 246, 268, 269, 288, 297, 297, 320, 350, 350, 356, 356, 391, 391, 413, 416, 416, 423, 429, 429, 482, 482, 483, 486, 487, 487, 547, 547, 555, 627, 627, 742, 773, 796], "frequencies_at_zone_boundary_cm-1": {"q = (0, 0, 3/2)": [-166, -51, -51, 27, 27, 59, 59, 88, 88, 89, 95, 95, 101, 103, 114, 123, 123, 124, 164, 164, 164, 164, 193, 209, 209, 229, 235, 266, 275, 275, 291, 291, 294, 294, 366, 372, 372, 390, 402, 402, 419, 419, 421, 421, 452, 459, 477, 484, 484, 486, 486, 502, 548, 548, 627, 627, 707, 734, 781, 795], "q = (0, 1/2, 1)": [-89, -59, 18, 56, 66, 72, 89, 90, 102, 106, 111, 112, 113, 131, 148, 157, 161, 166, 169, 177, 188, 202, 213, 246, 253, 254, 256, 272, 277, 306, 306, 307, 322, 329, 339, 341, 355, 358, 375, 378, 386, 391, 448, 454, 465, 474, 476, 482, 482, 485, 508, 519, 533, 555, 613, 623, 702, 743, 763, 778], "q = (1/2, 0, 1/2)": [-70, -42, 16, 50, 69, 70, 83, 97, 105, 106, 112, 112, 115, 136, 136, 173, 183, 190, 193, 195, 199, 202, 202, 209, 238, 245, 246, 247, 288, 292, 299, 307, 308, 339, 339, 350, 362, 365, 372, 381, 397, 414, 421, 429, 466, 468, 485, 487, 488, 503, 504, 509, 536, 556, 609, 622, 725, 726, 766, 770]}, "dispersion_cm-1": {"(ζ, 0, 0)": {"ζ = 0": [-171, -97, -97, 0, 0, 0, 13, 35, 61, 61, 68, 86, 117, 120, 120, 121, 123, 138, 139, 163, 183, 183, 184, 196, 229, 245, 246, 268, 269, 288, 297, 297, 320, 346, 350, 356, 356, 391, 391, 413, 415, 416, 423, 429, 429, 470, 482, 482, 483, 486, 487, 544, 547, 547, 555, 627, 722, 742, 773, 796], "ζ = 3/4*": [-129, -62, 28, 48, 56, 75, 78, 85, 89, 100, 108, 109, 114, 122, 131, 140, 145, 152, 174, 180, 188, 190, 205, 209, 242, 243, 244, 264, 267, 279, 282, 305, 311, 314, 336, 344, 366, 380, 385, 388, 401, 406, 443, 444, 452, 474, 477, 486, 488, 492, 493, 510, 552, 568, 584, 625, 720, 731, 771, 786], "ζ = 3/2": [-89, -59, 18, 56, 66, 72, 89, 90, 102, 106, 111, 112, 113, 131, 148, 157, 161, 166, 169, 177, 188, 202, 213, 246, 253, 254, 256, 272, 277, 306, 306, 307, 322, 329, 339, 341, 355, 358, 375, 378, 386, 391, 448, 454, 465, 474, 476, 482, 482, 485, 508, 519, 533, 555, 613, 623, 702, 743, 763, 778]}, "(ζ, ζ, 0)": {"ζ = 0": [-171, -97, -97, 0, 0, 0, 13, 35, 61, 61, 68, 86, 117, 120, 120, 121, 123, 138, 139, 163, 183, 183, 184, 196, 229, 245, 246, 268, 269, 288, 297, 297, 320, 346, 350, 356, 356, 391, 391, 413, 415, 416, 423, 429, 429, 470, 482, 482, 483, 486, 487, 544, 547, 547, 555, 627, 722, 742, 773, 796], "ζ = 1/3*": [-18, 23, 37, 64, 69, 83, 92, 99, 101, 105, 106, 118, 120, 123, 126, 169, 174, 190, 203, 204, 207, 216, 225, 228, 238, 250, 258, 267, 268, 279, 289, 309, 322, 337, 340, 342, 373, 373, 376, 382, 396, 396, 400, 415, 471, 472, 479, 494, 499, 505, 511, 511, 512, 593, 595, 606, 725, 734, 762, 763], "ζ = 1/2": [-89, -59, 18, 56, 66, 72, 89, 90, 102, 106, 111, 112, 113, 131, 148, 157, 161, 166, 169, 177, 188, 202, 213, 246, 253, 254, 256, 272, 277, 306, 306, 307, 322, 329, 339, 341, 355, 358, 375, 378, 386, 391, 448, 454, 465, 474, 476, 482, 482, 485, 508, 519, 533, 555, 613, 623, 702, 743, 763, 778]}, "(0, 0, ζ)": {"ζ = 0": [-171, -97, -97, 0, 0, 0, 35, 35, 61, 61, 86, 116, 117, 120, 120, 121, 121, 123, 163, 163, 183, 183, 196, 196, 198, 229, 246, 246, 268, 288, 297, 297, 317, 350, 350, 356, 356, 391, 391, 413, 416, 416, 423, 429, 429, 470, 482, 482, 486, 487, 487, 499, 547, 547, 627, 627, 704, 742, 776, 796], "ζ = 3/4*": [-169, -78, -78, 25, 25, 48, 48, 63, 63, 66, 87, 110, 112, 112, 119, 121, 126, 126, 161, 161, 176, 176, 196, 203, 203, 232, 254, 255, 255, 267, 291, 291, 328, 328, 345, 363, 363, 402, 404, 404, 410, 410, 428, 428, 436, 469, 480, 483, 483, 487, 487, 501, 548, 548, 627, 627, 705, 738, 779, 795], "ζ = 3/2": [-166, -51, -51, 27, 27, 59, 59, 88, 88, 89, 95, 95, 101, 103, 114, 123, 123, 124, 164, 164, 164, 164, 193, 209, 209, 229, 235, 266, 275, 275, 291, 291, 294, 294, 366, 372, 372, 390, 402, 402, 419, 419, 421, 421, 452, 459, 477, 484, 484, 486, 486, 502, 548, 548, 627, 627, 707, 734, 781, 795]}}, "density_of_states": {"bin_width_cm-1": 40, "percent_of_modes": [2, 6, 11, 6, 7, 6, 7, 6, 6, 7, 5, 5, 9, 2, 2, 2, 0, 1, 3, 3], "percent_imaginary": 3.4}, "mean_frequency_cm-1": null, "zero_point_energy_meV_per_atom": null, "vibrational_entropy_J_per_K_mol_atoms": null, "isochoric_heat_capacity_J_per_K_mol_atoms": null}, "structure": {"cell": {"a": 5.631, "c": 27.176}, "sites": [["Ba", "6c", 0, 0, 0.1244], ["La", "6c", 0, 0, 0.3739], ["Mg", "3a", 0, 0, 0], ["Ti", "3b", 0, 0, 0.5], ["Ti", "6c", 0, 0, 0.2526], ["O", "18h", 0.158, 0.842, 0.7068], ["O", "18h", 0.1618, 0.8382, 0.4565]], "relaxed_in": "r²SCAN", "starting_structure": "a calculated one from the Materials Project"}, "ground_state": {"method": "r²SCAN", "program": "our DFT code", "energy_above_hull_meV_per_atom": 23, "magnetic_order": "none"}, "notes_on_the_results": {"notes": ["For the interpolation, each force constant, apart from the dipoles' part, which is summed by Ewald's method, is shared among its pair's periodic images, with weights that fall as the seventh power of their distance, and the shares are then adjusted to meet Born and Huang's conditions of rotational invariance and zero stress. That leaves the modes at the superlattice's own wavevectors as they were calculated.", "There are imaginary modes at 4 of the 4 wavevectors that were calculated. The lowest calculated mode is 171i cm⁻¹ at Γ. It has 100% of its kinetic energy on O, and moves the atoms mostly perpendicular to c. O moves furthest. So the crystal would distort at 0 K, unless zero-point motion prevents it. Heat can make such a structure stable, which harmonic phonons can't show.", "The optical frequencies at Γ are without the shift of the longitudinal modes, which takes none above the highest.", "The sums over the modes don't count as values, since they need every mode to be real. With every imaginary mode, which is 3.4% of all, taken as a real one of the same size, the sums over the zone give a mean frequency of 314 cm⁻¹, a zero-point energy of 58.3 meV per atom, and at 298 K an entropy of 23.9 and a heat capacity of 20.0 J/(K·mol of atoms). The lowest gap in the spectrum runs from 627 to 702 cm⁻¹.", "The dispersion's lines are in the reciprocal axes of the conventional cell, and run from Γ up to the wave that doubles the primitive cell. A point with * is interpolated, which is least sure for the lowest branches, and can make a real mode imaginary, or an imaginary one real. At ζ = 0 the longitudinal modes have their shift for that direction.", "The remaining notes are on the crystal's structure and ground state.", "Another structure of this formula, one from the Materials Project in space group P-1, lies 14 meV per atom below the crystal."]}, "run_times": {"this_property": ["Our DFT code, r²SCAN single point, 44 runs: from 21 s (20 atoms, 128 k-points) to 4.0 min (40 atoms, 64 k-points) on 4 vCPUs, summing to 74 min.", "Our DFT code, r²SCAN single point, 17 runs: from 12 s (20 atoms, 128 k-points) to 75 s (40 atoms, 64 k-points) on 16 vCPUs, summing to 10 min.", "Our DFT code, r²SCAN single point, 6 runs (40 atoms, 64 k-points): 4 s each on one H100 GPU, summing to 24 s.", "Our DFT code, r²SCAN DFPT permittivity and Born charges with their ground state (20 atoms, 64 k-points, further k-points of its own for the field's response): 41 s on 4 vCPUs (AMD EPYC).", "phonopy, phonon spectrum and thermal properties from given force constants (20 atoms): 6 s on 4 vCPUs (AMD EPYC).", "phonopy, phonon spectrum and thermal properties from given force constants (20 atoms): 46 s on 1 vCPU (Intel Xeon).", "phonopy, phonon density of states from given force constants (20 atoms): 16 s on 1 vCPU (Intel Xeon).", "phonopy, phonon dispersion from given force constants (20 atoms): 1 s on 1 vCPU (Intel Xeon).", "Together these used 7.8 vCPU-hours and 24 s of an H100."]}}